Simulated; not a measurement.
{"defect": "one of the stack's own Si–Si bonds", "passivant": "H and OH", "place": "1.9 Å into the Si from interface 1, Si(001) under SiO₂", "stack": "SiO₂ on Si(001) (model 2)", "series": ["the passivants of one bond (at Si5–Si120, one of the stack's own Si–Si bonds) in a stack of SiO₂ on Si(001) (model 2), by the passivant"], "model": "The clean cell has 257 atoms and is 12.2 × 12.2 Å in the plane. It repeats 18 Å of Si and 12 Å of amorphous SiO₂, with no vacuum. In the plane the Si has r²SCAN's lattice constant (a = 5.444 Å). The film is one small, fully bonded network of about 2.2 g/cm³, which stands in for the glass. The channel's atoms with one, two and three bonds to O number 5, 4 and 3 at interface 1, and 3, 4 and 5 at interface 2. The cell is one of 48 networks that were annealed by switching bonds under a model of springs, with six H atoms on chosen sorts of site. The learned potential PET-MAD relaxed the lowest, and r²SCAN chose among eight for a low energy, a clean gap, a small field in the channel and a usual density. The cell was aged until 47 anneals and pushes with PET-MAD proposed nothing that r²SCAN put 0.01 eV lower. r²SCAN then relaxed its atoms and its period. A real interface has many local structures, and this is only one.", "method": "Plane-wave PAW DFT in our DFT code, with waves that fade out about a cutoff of 510 eV and end at 561, the one k-point (¼, ¼, ¼) and 0.01 eV of Gaussian smearing. The meta-GGA r²SCAN and the screened hybrid HSE06 each relaxed all the atoms, at a fixed lattice. The learned potential PET-MAD, which knows no charge, relaxed 44 starts of the bare defect and 62 with the passivant, and proposed their forms. Rough neutral single points, and then the relaxed states' orbitals, suggested which charges could be stable with the Fermi level between about -1.6 and 2.7 eV on HSE06's scale below. No charge past ±4 was tried, nor past ±2 in a cell that differs from the clean one only by an O atom or an added H. r²SCAN relaxed the likeliest forms, and any that were built by rule, with the charge +2, +1 or 0 when bare and +2, +1 or 0 with the passivant. In each charge that the bare defect or the passivated one held, it also relaxed any new form among the lowest two that another learned potential found from those forms and 32 or more distortions. For the bare and the passivated defect that search had two rounds, whose starts and forms are counted together, repeats included. The second had more and other distortions, and handed up to twice as many forms to r²SCAN. HSE06 relaxed the lowest of them, and further starts. Each charge's lowest state was then solved again with a free spin and a search for lower electronic states. A charge counts only if it stays at the defect, and its periodic images are removed by this study's own solution of Komsa and Pasquarello's model for layered dielectrics. The single points are only of the charges that HSE06 holds. So small a cell can't show a shallow level. A layer's band edges are calculated apart, in the same functional on a k-mesh, and lined up by the potential at its inner atoms. They are the bulk material's, and lack a thin layer's confinement, though a monolayer's are those of the lone sheet. A crystal's have r²SCAN's shift from spin–orbit coupling, which nothing else has, and a glass's lie in the tails of its bands. No energy has vibrations or temperature.", "known_errors": "Against 10 measured activation energies of H₂'s reaction with dangling bonds and of the H's loss, with zero-point terms, HSE06 was 0.35 eV off on average (16% of their size). That missed our marks, but beat predicting no change between like cases. The others' mean misses were: HISS 0.36 eV (17%), r²SCAN 0.39 eV (18%). At the Si and Ge of a channel, its barriers counted from H₂ in the gas were on average 0.33 eV too low (21%), and its energies to free an H atom 0.48 eV too high (18%). Some of the measured barriers count from H₂ dissolved in the oxide, which could move that first error by 0.1 eV (6%) either way. Those are all in Si, SiGe, SiC or SiO₂, and no other material's, passivant's or step's energy was checked. r²SCAN's anharmonic X–H stretches were on average 2.6% from 12 measured ones, some of them on free surfaces. That failed our check, as it did no better between like cases than predicting no change. Against 10 measured levels of dangling bonds at Si and SiC under SiO₂, HSE06 was 0.58 eV off on average (28% of the gap). That failed our check, as it did no better between like cases than predicting no change. On Si its +1/0 levels were on average 0.31 eV too low (28%), and its 0/−1 levels 0.13 eV too high (12%). On SiC those of a C adatom over a second-layer C, which may not be the measured centre, were 2.01 eV too high (62%). Against 46 measured levels of main-group defects in bulk crystals, placed in the middle of such stacks' channels, HSE06 gave a value for 43, and was 0.13 eV off on average (7% of the gap). That missed our marks, but beat predicting no change between like cases. Against 24 measured levels of transition metals placed likewise, HSE06 was 0.18 eV off on average (13% of the gap). That passed our check. Against 9 measured levels in insulators, which are less surely assigned, HSE06 gave a value for 7, and was 0.54 eV off on average (8% of the insulator's calculated gap), mostly too low. That missed our marks, but beat predicting no change between like cases. Against 36 measured valence offsets at insulators, HSE06 was 0.73 eV off on average (36% of their size), mostly too low. That missed our marks, but beat predicting no change between like cases. HSE06's isotropic hyperfine couplings were a median of 22% from 9 measured ones. That missed our marks, but beat predicting no change between like cases. This stack's HSE06 barrier for holes from Si into amorphous SiO₂, as a mean over its interfaces, is 0.73 eV (16%) under the median of 4 laboratories' measurements. This stack's HSE06 barrier for electrons from the valence edge of Si into amorphous SiO₂, as a mean over its interfaces, is 0.51 eV (12%) under the median of 2 laboratories' measurements. A 4×4 k-mesh moved r²SCAN's formation energies of seven defects by up to 0.03 eV (about 1%) in a stack on Si that is 12 Å wide, and a Si vacancy's by 0.18 eV (about 5%) in one of 11 Å. The search for forms had one round unless the method says two, and it can miss a lower one, above all in a glass. After one round, a harder search put some charge over 0.1 eV lower in r²SCAN in 18 of 70 random defects, by 0.55 eV on average (19% of those formation energies) and up to 1.3. After two, a third round did so in 8 of 50 others, by 0.47 eV on average (23% of those formation energies) and up to 1.0. A state with fewer than two unpaired electrons had our DFT code's light search for lower electronic states, and its standard one lowered none of 180 such states. In 139 defects, VASP's r²SCAN levels on the same structures differed by 0.02 eV on average (0.8% of the first layer's HSE06 gap). In 73 cases drawn at random, a wider search from another seed found a passivated form over 0.1 eV lower in r²SCAN for 21, by up to 3.44 eV (74% of its binding energy). In 69 cases, VASP's r²SCAN binding energy on the same structures differed by 0.03 eV on average (0.5%).", "notes": ["In each charge the search preferred forms in which each group stays whole. One with other bonds can be lower.", "Bare: At a level outside the gap of Si, one of the two charges would in time give its carrier to those bands. It stays at the defect here, since this thin cell's gap is wider or its own atoms hold it.", "With the passivant: Other charges were tried only in r²SCAN, which gave none that HSE06 took up. This cell can't show a shallow level.", "With the passivant: In charge 0 it lies 0.6 Å into the Si from interface 1, Si(001) under SiO₂."], "conventions": "Edges, levels and orbitals count from each functional's own valence edge of Si, where that layer comes nearest to the bare defect. A built-in field makes that edge vary with depth, which moves any energy that changes the charge. A binding energy is what it takes to remove the passivant, and a reaction energy is negative where passivation gives energy off. An energy at an edge or at mid-gap has the Fermi level there in Si, and each defect in its lowest held charge. Atoms keep their numbers in the clean stack, added ones follow those, and z runs across the layers. Each near atom is at its periodic image nearest the defect, so a bond may cross the cell's edge. An IAO charge is an atom's charge in our DFT code's intrinsic atomic orbitals.", "band_edges_eV": {"HSE06": {"Si": {"valence": 0.0, "conduction": 1.13}, "amorphous SiO₂": {"valence": -3.76, "conduction": 3.71}}, "HISS": {"Si": {"valence": 0.0, "conduction": 1.41}, "amorphous SiO₂": {"valence": -4.24, "conduction": 4.3}}, "TASK": {"Si": {"valence": 0.0, "conduction": 1.0}, "amorphous SiO₂": {"valence": -3.48, "conduction": 5.02}}, "r²SCAN": {"Si": {"valence": 0.0, "conduction": 0.76}, "amorphous SiO₂": {"valence": -3.16, "conduction": 3.2}}, "G₀W₀ from HSE06, in the bulk crystal, on HSE06's scale, with no like correction to the defect's levels": {"known_error": "G₀W₀'s edges aren't shown to be better than the hybrids'. It has no vertex terms or vibrations, its gap of Si is 1.41 eV, or 26% over the 1.12 measured at room temperature, and a start from r²SCAN made seven crystals' gaps 6 to 15% narrower.", "Si": {"valence": -0.55, "conduction": 0.86}}}, "binding_energy_eV": {"against a free H atom and a free OH radical": {"with both in charge 0": {"HSE06": 5.87, "HISS": 6.06, "r²SCAN": 6.16}, "at the valence edge": {"HSE06": 5.87, "HISS": 6.06, "r²SCAN": 6.16}, "at mid-gap": {"HSE06": 5.87, "HISS": 6.06, "r²SCAN": 6.16}, "at the conduction edge": {"HSE06": 5.87, "HISS": 6.06, "r²SCAN": 6.16}}}, "reaction_energy_at_mid-gap_eV": {"exchanging atoms with H₂ molecules and O₂ molecules": {"HSE06": -3.21, "HISS": -3.57, "r²SCAN": -3.37}, "from H₂O": {"HSE06": -0.6, "HISS": -0.82, "r²SCAN": -0.89}}, "effect on the gap of Si": {"bare, it is neutral across the gap; with the passivant, it is neutral across the gap": ["HSE06", "HISS", "r²SCAN"]}, "lowest_held_charges_as_the_Fermi_level_rises_through_that_gap": {"bare": {"HSE06": ["0"], "HISS": ["0"], "TASK": ["0"], "r²SCAN": ["0"]}, "passivated": {"HSE06": ["0"], "HISS": ["0"], "r²SCAN": ["0"]}}, "charge_transition_levels_eV": {"bare": {"+2/+1, which are never the lowest together in HSE06": {"HSE06": -0.16, "HISS": -0.09, "TASK": -0.33, "r²SCAN": -0.25}, "+2/0": {"HSE06": -0.75, "HISS": -0.71, "TASK": -1.04, "r²SCAN": -0.91}, "+1/0, which are never the lowest together in HSE06": {"HSE06": -1.34, "HISS": -1.33, "TASK": -1.75, "r²SCAN": -1.56}}, "passivated": "No deep level was found."}, "agreement_of_the_functionals": {"spread_of_the_binding_energy_at_mid-gap": "0.29 eV, or 5% of HSE06's binding energy", "all_give_the_reaction_with_the_elements_one_sign": true, "all_give_one_effect_on_the_gap": true}, "bare_at_mid-gap_in_HSE06": [{"charge": "0", "net_spin_moment_mu_B": 0, "atoms": [{"atom": "Si5", "bonds_angstrom": {"O226": 1.615, "O238": 1.634, "Si111": 2.421, "Si120": 2.438}, "bond_angles_degrees": [102.6, 102.8, 105.8, 113.6, 114.5, 116.0], "iao_charge": 1.03, "iao_charge_in_the_clean_stack": 1.03}, {"atom": "Si120", "bonds_angstrom": {"O256": 1.694, "Si109": 2.358, "Si107": 2.374, "Si5": 2.438}, "bond_angles_degrees": [92.4, 106.6, 107.1, 109.7, 112.1, 128.1], "iao_charge": 0.48, "iao_charge_in_the_clean_stack": 0.48}], "distances_across_the_defect_angstrom": {"Si5–Si120": 2.44}, "largest_move_of_a_host_atom_angstrom": {"within 5 Å": 0.01, "beyond": 0.0}, "included_correction_for_periodic_images_eV": 0.0}], "passivated_in_HSE06": [{"charge": "0", "net_spin_moment_mu_B": 0, "atoms": [{"atom": "H258", "bonds_angstrom": {"Si120": 1.465}, "iao_charge": -0.12}, {"atom": "O259", "bonds_angstrom": {"H260": 0.965, "Si5": 1.645}, "bond_angles_degrees": [114.1], "iao_charge": -0.85}, {"atom": "H260", "bonds_angstrom": {"O259": 0.965}, "iao_charge": 0.39}, {"atom": "Si5", "bonds_angstrom": {"O226": 1.6, "O238": 1.612, "O259": 1.645, "Si111": 2.372}, "bond_angles_degrees": [101.4, 106.7, 107.0, 108.1, 109.8, 121.9], "iao_charge": 1.45, "iao_charge_in_the_clean_stack": 1.03}, {"atom": "Si120", "bonds_angstrom": {"H258": 1.465, "O256": 1.661, "Si107": 2.374, "Si109": 2.381}, "bond_angles_degrees": [103.3, 108.0, 109.9, 111.5, 111.7, 112.3], "iao_charge": 0.69, "iao_charge_in_the_clean_stack": 0.48}], "distances_across_the_defect_angstrom": {"Si5–Si120": 3.87}, "new_bonds_angstrom": {"Si5–O259": 1.64, "Si120–H258": 1.46, "O259–H260": 0.96}, "broken_bonds_angstrom": {"Si5–Si120": 3.87}, "largest_move_of_a_host_atom_angstrom": {"within 5 Å": 1.23, "beyond": 0.26}, "included_correction_for_periodic_images_eV": 0.0, "near_atoms_angstrom": {"Si5": [0.73, 0.15, -0.04], "O226": [-0.39, 0.75, 0.94], "O238": [0.11, -1.19, -0.69], "H258": [-1.92, 0.4, -0.7], "O259": [1.94, -0.47, 0.89], "H260": [1.87, -0.26, 1.82], "Si153": [-1.36, 1.71, 1.76], "Si111": [1.75, 1.47, -1.73], "Si128": [0.99, -2.56, -1.03], "Si120": [-2.62, 0.17, -1.97], "O215": [-2.87, 1.15, 1.77], "O211": [-1.36, 3.16, 1.07], "O202": [1.99, 1.08, 3.12], "Si109": [-1.55, -1.49, -3.29], "O207": [0.07, -0.42, 4.0], "Si127": [3.8, 1.39, -0.51], "Si170": [0.57, 1.11, 3.94], "O254": [3.62, 1.78, 1.09], "O256": [-4.14, -0.3, -1.47], "Si1": [3.51, 1.52, 2.69], "Si107": [-2.7, 2.23, -3.15], "Si168": [4.59, -0.88, -0.83], "O221": [3.33, -3.32, 1.13], "O243": [4.61, 0.43, 3.17], "Si115": [-5.6, -0.77, -2.12]}}], "hydrogen's_vibrations_in_r²SCAN": {"charge": "0", "stretches_with_only_that_bond's_atoms_moving_per_cm": [{"bond": "Si120–H258", "length_angstrom": 1.466, "with_H": {"harmonic": 2346, "anharmonic_fundamental": 2295}, "with_D": {"harmonic": 1688, "anharmonic_fundamental": 1661}}, {"bond": "O259–H260", "length_angstrom": 0.967, "with_H": {"harmonic": 3678, "anharmonic_fundamental": 3469}, "with_D": {"harmonic": 2677, "anharmonic_fundamental": 2566}}]}, "higher_forms_with_the_passivant": {"charge 0": {"r²SCAN": [{"eV_higher": 0.29, "net_spin_moment_mu_B": 0, "new_bonds_angstrom": {"Si5–H258": 1.49, "Si120–O259": 1.63, "O259–H260": 0.96}, "broken_bonds_angstrom": {"Si5–Si120": 4.1}}, {"eV_higher": 0.45, "net_spin_moment_mu_B": 0, "new_bonds_angstrom": {"Si5–H258": 1.49, "Si120–O259": 1.65, "O259–H260": 0.97}, "broken_bonds_angstrom": {"Si5–Si120": 4.0}}, {"eV_higher": 0.86, "net_spin_moment_mu_B": 0, "new_bonds_angstrom": {"Si5–O259": 1.67, "Si120–H258": 1.47, "O259–H260": 0.97}, "broken_bonds_angstrom": {"Si5–Si120": 3.41}}]}}, "charges_tried_and_not_held_with_the_passivant": {"r²SCAN": {"+2": "a hole lay in the stack's own filled states, wholly or in part", "+1": "a hole lay in the stack's own filled states, wholly or in part"}}, "binding_energy_in_a_second_code_eV": {"about": "r²SCAN single points on the same structures, against a free H atom and a free OH radical, with both cells in charge 0 and no correction for their images.", "VASP 6.6.1": 6.15, "our DFT code": 6.15}, "run_times": ["r²SCAN relaxation in our DFT code, 27 runs (257 to 260 atoms): 52 to 332 s each on 16 vCPUs (AMD EPYC, Intel Xeon).", "search of the defect's forms with the learned potential PET-MAD, 4 runs (257 to 260 atoms): 235 to 1,291 s each on 16 vCPUs (AMD EPYC, Intel Xeon).", "r²SCAN single point with a search for lower states in our DFT code, 5 runs (257 to 260 atoms): 102 to 185 s each on 16 vCPUs (AMD EPYC).", "r²SCAN rough single points on the proposed forms in our DFT code, 9 runs (257 to 260 atoms): 31 to 131 s each on 16 vCPUs (AMD EPYC).", "relaxations with a learned potential, and not DFT, 8 runs (257 to 260 atoms): 7 to 14 s each on one shared H100.", "HSE06 relaxation in our DFT code, 2 runs (257 atoms): 20 to 22 s each on one H200.", "HSE06 single point with a search for lower states in our DFT code, 2 runs (257 atoms): 31 to 37 s each on one H200.", "HSE06 relaxation in our DFT code, 3 runs (257 to 260 atoms): 273 to 652 s each on 16 vCPUs (AMD EPYC).", "HSE06 single point with a search for lower states in our DFT code, 3 runs (257 to 260 atoms): 447 to 534 s each on 32 vCPUs (AMD EPYC).", "HISS single point with a search for lower states in our DFT code, 3 runs (257 atoms): 46 to 57 s each on one H200.", "HISS single point with a search for lower states in our DFT code (257 atoms): 55 s on one H100.", "TASK single point with a search for lower states in our DFT code, 4 runs (257 atoms): 110 to 154 s each on 16 vCPUs (AMD EPYC).", "HISS single point with a search for lower states in our DFT code (260 atoms): 519 s on 32 vCPUs (AMD EPYC).", "r²SCAN displacements of hydrogen in our DFT code (260 atoms): 466 s on 16 vCPUs (AMD EPYC)."]}